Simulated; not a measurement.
{"formula": "PbS", "space_group": "Pnma", "property": "surface energy and band edges", "of": {"face": "(0 1 1)", "termination": "Pb, with S at 0.17 Å beneath it as cut"}, "method": {"name": "r²SCAN+rVV10 on a slab, with HSE06 for the band edges that are marked so", "program": "dft", "known_error": "In our tests on ten faces, ionisation energies were on average 0.4 eV off in HSE06 and 0.8 in r²SCAN, and up to 1.1 and 1.7 too low (MgO), and seven faces' affinities 0.3 and 0.4 eV off on average, and up to 0.9 and 1.2; the surface energy is untested."}, "notes": ["Layers, chains or molecules can stay where the learned potential left them, with forces under the limit, so the outer atoms' moves are unsure.", "The slab is bare and stoichiometric. A learned potential (PET-OMat) chose its cut and starting positions, from which r²SCAN+rVV10 relaxed it, with its middle held. A reconstruction may have been missed.", "The remaining notes are on the crystal's structure and ground state.", "Without spin–orbit coupling, the gap in r²SCAN+rVV10 of a compound of Pb, Bi or Po can be far wider than the real one, as it is in PbTe and Bi₂Te₃.", "With spin–orbit coupling a gap in r²SCAN+rVV10 is usually too narrow, so it needn't be nearer the real one than the gap without."], "caution": "Some of these results are doubtful; see the notes after them.", "values": {"surface_energy_J_per_m2": 0.45, "ionisation_energy_eV": 4.83, "electron_affinity_eV": 3.39, "ionisation_energy_hse06_eV": 4.98, "electron_affinity_hse06_eV": 3.29, "gap_at_face_eV": 1.43, "tensile_surface_stress_averaged_over_directions_N_per_m": 0.3, "outer_atoms_move_out_from_slab_middle_A": {"Pb": -0.28}}, "measured": ["Measured on PbS (Fm-3m): electron affinity 4.6 eV (300 K).", "Measured on PbS (Fm-3m): ionisation energy 5 eV (photoemission threshold)."], "structure": {"cell": {"a": 11.773, "b": 4.202, "c": 4.236}, "sites": [["Pb", "4c", 0.1254, 0.25, 0.137], ["S", "4c", 0.3566, 0.25, 0.0793]], "relaxed_in": "r²SCAN+rVV10", "starting_structure": "a calculated one from the Materials Project", "slab": {"atoms": 48, "thickness_A": 17.9, "surface_cell": {"a": 5.97, "b": 11.77, "gamma": 90.0}}}, "ground_state": {"method": "r²SCAN+rVV10", "program": "dft", "energy_above_hull_meV_per_atom": 14, "magnetic_order": "none"}, "notes_on_the_results": {"notes": ["The surface energy isn't converged with thickness: a thinner slab gives 0.39 J/m².", "The surface stress isn't converged with thickness: a thinner slab gives -0.2 N/m.", "The final run, on a finer mesh than the relaxation's, leaves forces of up to 0.12 eV/Å, so the moves are rough.", "The cut breaks 5.7 Pb–S (2.82 Å) bonds per nm², besides 11.4 Pb–S (3.17 to 3.38 Å) contacts, for the two new faces together.", "The values leave out spin–orbit coupling, which takes the crystal's gap from 1.43 to 1.04 eV, and can move both band edges.", "Another cut of this face gives 0.44 J/m².", "The remaining notes are on the crystal's structure and ground state.", "Started from a learned potential's guess instead, DFT relaxes the crystal into another form, with space group Fm-3m and 26.22 Å³ per atom, which is 14 meV per atom lower.", "The crystal lies 14 meV per atom above another structure of this formula, a measured one (COD 9013402) in space group Fm-3m."]}, "run_times": {"this_property": ["The learned potential PET-OMat, first guess at the structure, which DFT may not use (8 atoms): 7 s on 4 vCPUs (AMD EPYC).", "The learned potential PET-OMat, screening and relaxations of candidate slabs, 3 runs (at most 128 atoms): from 18 s (1 face) to 2.4 min (13 faces) on 16 vCPUs (AMD EPYC), summing to 3.2 min.", "r²SCAN+rVV10 relaxation in a fixed cell (8 atoms, 16 k-points, cell with vacuum, 11 steps): 26 s on 4 vCPUs (AMD EPYC).", "r²SCAN+rVV10 relaxation in a fixed cell, 6 runs (cell with vacuum): from 15 s (16 atoms, 16 k-points, 7 steps) to 43 s (48 atoms, 6 k-points, 9 steps) on 16 vCPUs (AMD EPYC), summing to 3.5 min.", "r²SCAN+rVV10 single point, 6 runs: from 5 s (8 atoms, 75 k-points) to 19 s (16 atoms, 25 k-points, cell with vacuum) on 4 vCPUs (AMD EPYC), summing to 53 s.", "r²SCAN+rVV10 single point, 7 runs (cell with vacuum): from 9 s (24 atoms, 10 k-points) to 28 s (48 atoms, 8 k-points) on 16 vCPUs, summing to 2.0 min.", "r²SCAN+rVV10 single point with band energies, 3 runs (cell with vacuum): from 19 s (16 atoms, 25 k-points, bands at 39 k-points) to 41 s (48 atoms, 8 k-points, bands at 18 k-points) on 16 vCPUs (AMD EPYC), summing to 1.7 min.", "r²SCAN+rVV10 single point with band energies, 2 runs (8 atoms, bands at 1 k-point): 6 s (36 k-points) and 7 s (96 k-points) on 4 vCPUs (AMD EPYC).", "HSE06 single point with band energies (8 atoms, 96 k-points, bands at 9 k-points): 38 s on 16 vCPUs (Intel Xeon).", "HSE06 single point, 3 runs (cell with vacuum): from 21 s (8 atoms, 9 k-points) to 14 min (32 atoms, 6 k-points) on 16 vCPUs (AMD EPYC), summing to 25 min.", "Together these used 9.8 vCPU-hours.", "These runs were for 4 cuts of its faces together."]}}